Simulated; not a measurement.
{"property": "XPS core-level shifts at a defect", "host": "zinc-blende GaAs", "formula": "GaAs", "space_group": "F-43m", "defect": "B on a site of Ga next to Te on a site of As", "symbol": "B_Ga–Te_As(+1)", "charge": 1, "series": ["Core-level shifts of B in zinc-blende GaAs", "Core-level shifts of Te in zinc-blende GaAs", "Core-level shifts of the host's atoms around a guest on a site of Ga next to Te on a site of As in zinc-blende GaAs"], "method": "Every value is calculated by DFT, and not measured, in the plane-wave PAW program VASP 6.6.1. The cell has 216 sites, on a lattice from r²SCAN in our DFT code, with one mean-value k-point, a cutoff of 410 eV, a finer grid for the density than usual and the PAW files As_GW, B_GW, Ga_GW and Te_GW. The start is the lowest state of this charge in an earlier search of many sites, shapes and spins, in r²SCAN and HSE06. Its relaxation is in the meta-GGA r²SCAN, as a closed shell. That state's bonds, charges and core levels are used to choose at most three atoms, within 5.5 Å of the defect. On that structure, r²SCAN, the screened hybrid HSE06 and the GGA PBEsol give each one's binding energy as the difference of two total energies (ΔSCF), without and with a whole core hole. Its electron leaves the cell, the valence electrons relax, and the atoms and the other core electrons are held. The hole has no spin, and there is no spin–orbit coupling. Such an energy holds a constant of the PAW file, so only its shift is given, from a reference in the same supercell. Our own code aligns each cell with the perfect one by its far atoms' core levels, and takes out the potential of a charged defect's images, as Kumagai and Oba's point charges (Phys. Rev. B 89, 195205) in the crystal's calculated static permittivity. Bader charges are from critic2, with the smooth valence density summed in the whole density's basins, so they can differ from all-electron ones. The warm-ups start from neutral atoms' density, which in a charged cell draws a harmless warning from VASP's mixer (BRMIX).", "definitions": "A positive shift is to a higher binding energy. It's that between two peaks of one sample, with one Fermi level, in the limit of few defects. A defect that moves the Fermi level also moves all the peaks together, which isn't counted. A charged defect's own potential is counted, with no screening by free carriers or by a nearby defect of the other sign. The initial-state part is from the Kohn–Sham core level in the ground state, and the screening part is the rest, which is negative where the electrons screen the hole better than at the reference. The final state is the one that an SCF with a closed shell reached, and there are no satellites, widths or intensities. Few atoms lie beside a dilute defect, so a shift doesn't show that its peak could be seen. A small v is a vacancy.", "lab_check": "This method missed its lab check, whose mark was a mean miss of 25%. On 36 shifts of a host's atom with one or two known bonds changed, r²SCAN's mean miss was 0.63 eV, or 56% of the measured shifts' mean size (59% in HSE06 and 52% in PBEsol). Of the 34 that were measured at 0.3 eV or more, it gave 33 the right sign and 1 almost no shift, but it gave the smaller shift of Si–H in silicon the wrong sign. All are lines of O, C, Si, Ge or As, so no metal's line was checked, and none was measured at a lone defect in a bulk crystal. They are of the same bond at a surface, at an interface or in a film, where its strain, screening and charge differ. Our shift was too large in 13 of the 14 where our defect was charged (mostly O–H), and too small in 15 of the 22 where it was neutral. On 6 shifts between two forms of a guest, mostly in heavily doped or implanted samples, r²SCAN's mean miss was 2.55 eV (89%), with every sign right. Most of that miss is from two shifts in SiO₂ between forms of opposite charge, which it made about 2.5 times too large.", "known_error": "In our tests in r²SCAN, a cell about twice as large moved 35 shifts at 16 charged defects by a mean 0.02 eV (1.5% of their mean size) and at most 0.08, and 12 shifts at 6 neutral ones by a mean 0.04 eV (6%) and at most 0.15, at a deep defect in silicon. A cutoff of 600 eV with harder PAW files for the light elements moved 20 shifts by a mean 0.01 eV (0.7%). Like atoms' core levels in the perfect cells differ by up to 0.04 eV, and mostly by under 0.01, so a shift of under 0.1 eV means little. Searching 61 defects again, with three times the random moves, found a lower state at 7 of their 183 stable charges (4%).", "notes": ["With one k-point, atoms that should be alike beside a deep defect in silicon can differ in their places and shifts, and the most shifted of them is the one given. This host's narrow gap probably gives it the same error.", "In our test on one pair of gas molecules, the frozen core of this PAW file for B made the B 1s shift 7% larger than all-electron ΔSCF's in PySCF.", "This PAW file for As freezes the shallow 3d shell that holds the hole, which can put its shifts off, above all beside O or F. "], "lines": [{"line": "B 1s", "atom": "B1", "which": "the defect's own B", "neighbours_in_r²SCAN": "3 As at 2.15 Å and 1 Te at 2.39 Å", "Bader_charge_in_r²SCAN_e": 0.2, "against": "the line of B_Ga(0) in the same crystal", "note": "With the hole the far atoms feel only part of the charge that they do of a hole in the perfect crystal (67% in r²SCAN). So some charge may have fallen towards that hole, or another final state may lie close by, and this shift is less sure.", "shift_eV": {"r²SCAN": 0.45, "HSE06": 0.48, "PBEsol": 0.42}, "agreement_between_methods": "The three methods agree on the sign. They span 0.06 eV, or 13% of their mean size.", "parts_in_r²SCAN_eV": {"initial_state": 0.46, "screening": -0.01}, "alignment_and_images_included_in_r²SCAN_eV": 0.2, "reference_sites_in_r²SCAN": [{"neighbours": "4 As at 2.17 Å", "Bader_charge_e": 0.25}], "shift_in_r²SCAN_in_a_cell_of_440_sites_eV": 0.46}, {"line": "Te 3d", "atom": "Te2", "which": "the defect's own Te", "neighbours_in_r²SCAN": "1 B at 2.39 Å and 3 Ga at 2.72 Å", "Bader_charge_in_r²SCAN_e": -0.37, "against": "the line of Te_As(+1) in the same crystal", "shift_eV": {"r²SCAN": 0.17, "HSE06": 0.19, "PBEsol": 0.18}, "agreement_between_methods": "The three methods agree on the sign. They span 0.02 eV, or 11% of their mean size.", "parts_in_r²SCAN_eV": {"initial_state": 0.23, "screening": -0.06}, "alignment_and_images_included_in_r²SCAN_eV": -0.03, "reference_sites_in_r²SCAN": [{"neighbours": "4 Ga at 2.68 Å", "Bader_charge_e": -0.49}], "shift_in_r²SCAN_in_a_cell_of_440_sites_eV": 0.18}, {"line": "As 3d", "atom": "As5", "which": "the As whose bonds the defect changes most, or one of several such, which is on or near a site of its own, 2.1 Å from the nearest part of the defect", "neighbours_in_r²SCAN": "1 B at 2.15 Å and 3 Ga at 2.49 to 2.50 Å", "Bader_charge_in_r²SCAN_e": -0.52, "against": "the line of As in the perfect crystal", "shift_eV": {"r²SCAN": 0.49, "HSE06": 0.5, "PBEsol": 0.45}, "agreement_between_methods": "The three methods agree on the sign. They span 0.05 eV, or 10% of their mean size.", "parts_in_r²SCAN_eV": {"initial_state": 0.49, "screening": 0.0}, "alignment_and_images_included_in_r²SCAN_eV": 0.17, "reference_sites_in_r²SCAN": [{"neighbours": "4 Ga at 2.45 Å", "Bader_charge_e": -0.67}], "shift_in_r²SCAN_in_a_cell_of_440_sites_eV": 0.48}], "structure_in_r²SCAN": {"shape": "One B lies on a 4-fold site of Ga, with 3 As at 2.15 Å and 1 Te at 2.39 Å. One Te lies on a 4-fold site of As, with 1 B at 2.39 Å and 3 Ga at 2.72 Å. Those two atoms are 2.39 Å apart.", "largest_force_eV_per_Å": 0.02, "triplet_above_the_closed_shell_at_this_structure_and_k_point_eV": 1.52, "nearest_and_most_shifted_atoms": {"columns": "atom, x, y and z (Å from the defect's middle), Bader charge (e), and initial-state shift (eV; As 3d, B 1s, Ga 2p and Te 3d) from its own site in the perfect crystal, or for one of the defect's own atoms from its reference. The initial-state shifts of Ga are rough here, with the d shell frozen, which has moved them by up to 0.6 eV, or more than their size", "rows": ["B1 0.691 -0.691 0.691 +0.20 +0.46", "Te2 -0.691 0.691 -0.691 -0.37 +0.23", "As3 -0.656 -1.873 1.873 -0.52 +0.49", "As4 1.873 0.656 1.873 -0.52 +0.49", "As5 1.873 -1.872 -0.656 -0.52 +0.49", "Ga6 -2.342 -0.709 -2.343 +0.64 +0.48", "Ga7 0.709 2.343 -2.342 +0.64 +0.48", "Ga8 -2.343 2.343 0.709 +0.64 +0.48", "Ga9 0.611 -3.387 3.387 +0.66 +0.20", "Ga10 3.387 -0.611 3.386 +0.66 +0.20", "Ga11 3.387 -3.387 0.611 +0.66 +0.20", "Ga12 3.371 2.176 0.573 +0.67 +0.30", "Ga13 3.371 -0.573 -2.176 +0.67 +0.30", "Ga14 -2.176 -0.573 3.371 +0.67 +0.30", "Ga15 0.574 2.177 3.371 +0.67 +0.30", "Ga16 0.574 -3.371 -2.176 +0.67 +0.30", "Ga17 -2.176 -3.371 0.573 +0.67 +0.30"]}, "references": {"B_Ga(0)": "One B lies on a 4-fold site of Ga, with 4 As at 2.17 Å.", "Te_As(+1)": "One Te lies on a 4-fold site of As, with 4 Ga at 2.68 Å."}, "primitive_cell_Å": ["2.8340 -2.8341 0.0000", "-2.8340 0.0000 -2.8340", "2.8340 2.8341 0.0000"], "supercell_matrix": [[3, 6, 3], [3, 0, 3], [3, 0, -3]], "nearest_image_Å": 17}, "run_times": ["r²SCAN relaxation in VASP, with core levels and a triplet's single point, 3 runs (216 atoms): 887 to 1,408 s each on 16 vCPUs (AMD EPYC).", "r²SCAN relaxation of the perfect cell in VASP, with core levels (216 atoms): 655 s on 16 vCPUs (AMD EPYC).", "r²SCAN single point in VASP, and its Bader charges in critic2, 4 runs (216 atoms): 630 to 976 s each on 16 vCPUs (AMD EPYC, Intel Xeon).", "r²SCAN single points without a core hole and with each, in VASP, from a semilocal warm-up, 4 runs (216 atoms): 1,233 to 2,625 s each on 16 vCPUs (AMD EPYC, Intel Xeon).", "HSE06 single point without a core hole, in VASP, from a semilocal warm-up, 4 runs (216 atoms): 1,531 to 3,008 s each on 16 vCPUs (AMD EPYC, Intel Xeon).", "HSE06 single point with a core hole, in VASP, from a semilocal warm-up, 6 runs (216 atoms): 1,876 to 3,811 s each on 16 vCPUs (AMD EPYC, Intel Xeon).", "PBEsol single points without a core hole and with each, in VASP, from a semilocal warm-up, 4 runs (216 atoms): 333 to 1,232 s each on 16 vCPUs (AMD EPYC).", "PBEsol single point without a core hole, in VASP, from a semilocal warm-up (216 atoms): 140 s on 16 vCPUs (Intel Xeon).", "r²SCAN relaxation in VASP, with core levels and a triplet's single point, 3 runs (440 atoms): 4,256 to 5,360 s each on 32 vCPUs (AMD EPYC, Intel Xeon).", "r²SCAN relaxation of the perfect cell in VASP, with core levels (440 atoms): 1,976 s on 32 vCPUs (AMD EPYC).", "r²SCAN single points without a core hole and with each, in VASP, from a semilocal warm-up, 4 runs (440 atoms): 3,773 to 7,560 s each on 32 vCPUs (AMD EPYC, Intel Xeon)."]}